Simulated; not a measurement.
{"formula": "Tl2WO4", "space_group": "P-3m1", "property": "Seebeck coefficient against doping and temperature", "of": {"carriers": "electrons"}, "method": {"name": "Boltzmann equation at a constant relaxation time, on r²SCAN's bands with spin–orbit coupling", "program": "The DFT code and BoltzTraP2 26.3.1", "known_error": "In our only tests with gaps over 1 eV in r²SCAN, on three oxides and TiCoSb, whose gaps reach 2.2 eV, it fell short of all 14 measured coefficients, typically by a third. Our checks add no k-points between the lines that a note describes, so a value can occasionally be off by several times what they show, above all where many bands cross near an edge, as in a supercell."}, "notes": ["Each mass is that of one parabolic band with as many electrons and the same conductivity or Seebeck coefficient.", "The values without an axis are for grains of all orientations side by side.", "While one sign of carrier conducts, the coefficient depends on how the relaxation time changes with energy, and not on its length. The second set of values has scattering in proportion to the density of states, which in doped crystals missed measurements by more, nearly always falling short, and sometimes had the wrong sign.", "The highest power factor is sought among the dopings of 10¹⁷ to 10²¹ per cm³ that give the coefficient the carriers' own sign, and leave the Fermi level within 0.5 eV of the gap.", "Doping only moves the Fermi level in the static crystal's bands, which is crude at 10²¹ per cm³. Phonon drag and polarons are left out, and whether the crystal can be so doped or so heated isn't calculated.", "The remaining notes are on the crystal's structure and ground state.", "A real form can lie above another if it is made at high pressure or temperature. DFT can also misrank two forms, as r²SCAN puts rutile above anatase, and hcp Co above bcc.", "In a wide-gap oxide of Ti, V, Nb, Ta, Mo or W, the gap in r²SCAN is typically 0 to 15% below the measured edge of absorption, by our tests.", "With spin–orbit coupling a gap in r²SCAN is usually too narrow, so it needn't be nearer the real one than the gap without."], "caution": "The crystal's structure or ground state is in some doubt; see the notes after the results.", "values": {"net_doping_per_cm3": [1e+18, 1e+19, 1e+20, 1e+21], "seebeck_coefficient_microvolt_per_K": {"300 K": [-665, -467, -270, -84], "600 K": [-723, -525, -326, -129], "900 K": [-754, -556, -357, -159]}, "seebeck_coefficient_with_scattering_by_density_of_states_microvolt_per_K": {"300 K": [-629, -431, -237, -67], "600 K": [-704, -506, -309, -120], "900 K": [-744, -546, -348, -155]}, "seebeck_coefficient_by_axis_microvolt_per_K": {"a": {"300 K": [-662, -464, -267, -82], "600 K": [-724, -526, -328, -133], "900 K": [-759, -561, -363, -167]}, "c": {"300 K": [-674, -476, -279, -89], "600 K": [-721, -523, -324, -119], "900 K": [-740, -542, -343, -137]}}, "conductivity_over_relaxation_time_1e18_per_ohm_m_s": {"300 K": [0.02, 0.2, 2.0, 16], "600 K": [0.016, 0.16, 1.5, 13], "900 K": [0.013, 0.13, 1.2, 11]}, "conductivity_over_relaxation_time_by_axis_1e18_per_ohm_m_s": {"a": {"300 K": [0.022, 0.22, 2.2, 17], "600 K": [0.017, 0.17, 1.7, 14], "900 K": [0.014, 0.14, 1.4, 12]}, "c": {"300 K": [0.016, 0.16, 1.6, 15], "600 K": [0.013, 0.13, 1.3, 11], "900 K": [0.01, 0.1, 1.0, 8.6]}}, "fermi_level_above_the_conduction_band_bottom_eV": {"300 K": [-0.14, -0.08, -0.02, 0.07], "600 K": [-0.34, -0.22, -0.09, 0.05], "900 K": [-0.55, -0.37, -0.19, 0.02]}, "conductivity_mass_in_electron_masses": {"300 K": [1.4, 1.4, 1.4, 1.7], "600 K": [1.8, 1.8, 1.8, 2.1], "900 K": [2.2, 2.2, 2.3, 2.6]}, "seebeck_mass_in_electron_masses": {"300 K": [3.8, 3.8, 3.7, 2.9], "600 K": [3.0, 3.0, 2.9, 2.5], "900 K": [2.5, 2.5, 2.5, 2.2]}, "highest_power_factor_over_relaxation_time_1e10_W_per_m_K2_s": {"300 K": 18, "600 K": 25, "900 K": 29}, "doping_at_that_power_factor_per_cm3": {"300 K": 3e+20, "600 K": 5e+20, "900 K": 7e+20}, "seebeck_coefficient_at_that_power_factor_microvolt_per_K": {"300 K": -175, "600 K": -188, "900 K": -192}, "gap_of_these_bands_eV": 3.37}, "structure": {"cell": {"a": 6.226, "c": 8.34}, "sites": [["Tl", "1a", 0, 0, 0], ["Tl", "1b", 0, 0, 0.5], ["Tl", "2d", "1/3", "2/3", 0.1805], ["W", "2d", "1/3", "2/3", 0.6826], ["O", "2d", "1/3", "2/3", 0.4683], ["O", "6i", 0.1786, 0.8214, 0.7566]], "relaxed_in": "r²SCAN", "starting_structure": "a calculated one from the Materials Project"}, "ground_state": {"method": "r²SCAN", "program": "dft", "energy_above_hull_meV_per_atom": 10, "magnetic_order": "none"}, "notes_on_the_results": {"notes": ["The bands have a gap of 3.37 eV, against a gap of 3.58 eV without spin–orbit coupling.", "Within 0.3 eV of their bottom, the conduction bands have minima at a point near k = (0.24, 0.24, 0.5) (6 valleys), at H (2 valleys, 0.26 eV higher) and at a point near k = (0.37, 0, 0.5) (6 valleys, 0.30 eV higher). Here k is in the reciprocal axes of the conventional cell. Valleys with a barrier of under 15 meV between them count as one. Where two bands cross, the interpolation can make the crossing look like a valley.", "The sums count the calculated bands' states within 1.2 eV of the band edges, with BoltzTraP2's limit on the Fermi function's argument (fd._FD_XMAX) set to 60. For the second set, our script finds the mean squared velocity at each energy in bins of 0.005 meV, on up to eight randomly shifted k-meshes.", "BoltzTraP2 interpolated the bands from 255 k-points that symmetry leaves distinct, and misses further points near the edges by about 1 meV. The crystal's lattice planes lie up to 8.3 Å apart, so each k-point near a band edge was put on a line of 16 across the zone, at right angles to those planes. As a check, the sums were repeated with lines of half as many, and with a Fourier series that is smoother from one line to the next, each time with other random shifts. That changes the given tables of Seebeck coefficients and conductivities by 1% or less, with a coefficient's size taken as at least 86 μV/K and at most 500.", "The remaining notes are on the crystal's structure and ground state.", "The crystal lies 10 meV per atom above another structure of this formula, one built by analogy with a form of Tl₂MoO₄, in space group C2."]}, "run_times": {"this_property": ["r²SCAN+SOC single point with band energies, 2 runs (14 atoms, 36 k-points): 12 s (bands at 24 k-points) and 37 s (bands at 120 k-points) on 16 vCPUs (AMD EPYC).", "r²SCAN+SOC single point with band energies (14 atoms, 36 k-points, bands at 153 k-points): 87 s on 16 vCPUs (Intel Xeon).", "BoltzTraP2, band interpolation and Boltzmann transport, 3 runs (14 atoms, 12 bands): from 15 s to 17 s (both of those: 255 irreducible k-points) on 4 vCPUs (AMD EPYC), summing to 47 s.", "BoltzTraP2, band interpolation and search for valleys (14 atoms, 12 bands, 108 irreducible k-points): 2 s on 4 vCPUs (AMD EPYC).", "Together these used 40 vCPU-minutes."]}}